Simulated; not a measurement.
{"material": "amorphous Ta₀.₈Ti₀.₂O₂.₄ on GaN", "family": "amorphous insulators on GaN and silicon carbide", "design": {"channel": "GaN", "host": "Ta", "guest": "Ti", "share": 0.2, "nitrogen": 0}, "what": "one periodic stack of amorphous Ta₀.₈Ti₀.₂O₂.₄ and GaN(0001), with two interfaces", "formula": "Ga120Ta24Ti6H18N120O81", "method": "Quenched from the melt with the learned potential PET-MAD, and partly relaxed in r²SCAN with the channel's inner planes held. The barriers use this stack's line-up, HSE06 edges for the channel, and dielectric-dependent PBE0 edges for the vibrating glass. The channel is two mirrored halves, whose backs are capped with hydrogen and face each other across a gap.", "check_against_measurements": {"summary": "Barriers for holes were compared with 18 photoemission values from three groups, mostly of simple oxides on GaN. A change of insulator within one group's values was 0.63 eV off, against 1.03 eV for predicting no change, but among the metal oxides alone it was hardly better than predicting no change. Barriers for electrons failed the same check (1.6 eV off, no better than no change), and oxynitrides, the interface's own dipole and the other properties are unchecked.", "properties": {"barrier for holes": {"bar": "missed, with an error in a change of 0.63 eV, where 0.5 was allowed and predicting no change gives 1.03", "least_change_taken_as_resolved": "0.65 eV"}}, "failed": {"barrier for electrons": "an error in a change of 1.63 eV, against a bar of 0.50 and 1.60 for predicting no change"}}, "known_limit": "Against 12 measured cases on GaN and SiC, ten of this method's conduction edges were within about 0.8 eV, as often high as low. MgO's was about 3 eV too low, and that of an oxide of Al and Ti 1.5 eV too high. So a change in the barrier for electrons between insulators was no better than predicting none.", "caveats": ["By our own rule, a cell is partly crystallised if its cations' strongest Bragg peak is over half a perfect crystal's. Glassy ones have 0.15 to 0.4 of it, and some lie between.", "The hybrid's gaps of these glasses can miss those of real films by about 2 eV either way. Silica's is 9.9 eV against a measured 8.9 (Afanas'ev and Stesmans, 2000), and MgO's barriers on GaN are 2.3 eV for holes and 0.1 for electrons, against a measured 1.2 and 2.8 (Supardan and colleagues, 2019)."], "against_photoemission": "This very pair wasn't compared. In the check's Ta₂O₅ on GaN, the insulator's conduction edge over the channel's valence edge is 0.78 eV above one group's measured value, and the barrier for holes is 0.44 eV above one group's measured value. This design may miss by another amount.", "quench_ps": 13.8, "partly_crystallised": false, "strongest_bragg_peak_of_the_cations": 0.253, "barriers_ev": {"electrons": 1.072, "holes": 1.214}, "r2scan_gap_at_one_k_point_ev": 2.061, "largest_force_left_ev_angstrom": 0.438, "structure_from_learned_potential": {"lattice_angstrom": [[9.567, 5.524, 0.0], [-9.567, 5.524, 0.0], [0.0, 0.0, 46.696]], "sites_fractional": [["Ga", 0.997, 0.5063, 0.5986], ["Ga", 0.1644, 0.8378, 0.5996], ["Ga", 0.9961, 0.0018, 0.6018], ["Ga", 0.1594, 0.3393, 0.6029], ["Ga", 0.3299, 0.6724, 0.5986], ["Ga", 0.3308, 0.171, 0.6002], ["Ga", 0.4943, 0.5064, 0.604], ["Ga", 0.6619, 0.8364, 0.6014], ["Ga", 0.4973, 0.0028, 0.598], ["Ga", 0.6656, 0.3381, 0.5989], ["Ga", 0.83, 0.6694, 0.5993], ["Ga", 0.8257, 0.1653, 0.5991], ["N", 0.1644, 0.6729, 0.5859], ["N", 0.329, 0.0034, 0.5859], ["N", 0.1621, 0.1726, 0.5889], ["N", 0.3276, 0.501, 0.5878], ["N", 0.4985, 0.8371, 0.5858], ["N", 0.4979, 0.3414, 0.5886], ["N", 0.6612, 0.6683, 0.588], ["N", 0.8299, 0.0, 0.5874], ["N", 0.6624, 0.1703, 0.5855], ["N", 0.8305, 0.5042, 0.5858], ["N", 0.9986, 0.8374, 0.5865], ["N", 0.9931, 0.3347, 0.5872], ["Ga", 0.1668, 0.668, 0.5445], ["Ga", 0.3325, 0.0001, 0.5447], ["Ga", 0.1656, 0.1675, 0.5461], ["Ga", 0.3328, 0.4993, 0.5458], ["Ga", 0.5004, 0.8337, 0.5446], ["Ga", 0.4997, 0.3351, 0.5458], ["Ga", 0.6652, 0.6664, 0.5458], ["Ga", 0.8328, 0.9992, 0.5454], ["Ga", 0.6663, 0.1672, 0.5443], ["Ga", 0.8332, 0.5007, 0.5445], ["Ga", 0.0002, 0.8342, 0.545], ["Ga", 0.9997, 0.3333, 0.5453], ["N", 0.0, 0.5, 0.5315], ["N", 0.1667, 0.8333, 0.5315], ["N", 0.0, 0.0, 0.5315], ["N", 0.1667, 0.3333, 0.5315], ["N", 0.3333, 0.6667, 0.5315], ["N", 0.3333, 0.1667, 0.5315], ["N", 0.5, 0.5, 0.5315], ["N", 0.6667, 0.8333, 0.5315], ["N", 0.5, 0.0, 0.5315], ["N", 0.6667, 0.3333, 0.5315], ["N", 0.8333, 0.6667, 0.5315], ["N", 0.8333, 0.1667, 0.5315], ["Ga", 0.0, 0.5, 0.4896], ["Ga", 0.1667, 0.8333, 0.4896], ["Ga", 0.0, 0.0, 0.4896], ["Ga", 0.1667, 0.3333, 0.4896], ["Ga", 0.3333, 0.6667, 0.4896], ["Ga", 0.3333, 0.1667, 0.4896], ["Ga", 0.5, 0.5, 0.4896], ["Ga", 0.6667, 0.8333, 0.4896], ["Ga", 0.5, 0.0, 0.4896], ["Ga", 0.6667, 0.3333, 0.4896], ["Ga", 0.8333, 0.6667, 0.4896], ["Ga", 0.8333, 0.1667, 0.4896], ["N", 0.1667, 0.6667, 0.4759], ["N", 0.3333, 1.0, 0.4759], ["N", 0.1667, 0.1667, 0.4759], ["N", 0.3333, 0.5, 0.4759], ["N", 0.5, 0.8333, 0.4759], ["N", 0.5, 0.3333, 0.4759], ["N", 0.6667, 0.6667, 0.4759], ["N", 0.8333, 1.0, 0.4759], ["N", 0.6667, 0.1667, 0.4759], ["N", 0.8333, 0.5, 0.4759], ["N", 0.0, 0.8333, 0.4759], ["N", 1.0, 0.3333, 0.4759], ["Ga", 0.1667, 0.6667, 0.434], ["Ga", 0.3333, 1.0, 0.434], ["Ga", 0.1667, 0.1667, 0.434], ["Ga", 0.3333, 0.5, 0.434], ["Ga", 0.5, 0.8333, 0.434], ["Ga", 0.5, 0.3333, 0.434], ["Ga", 0.6667, 0.6667, 0.434], ["Ga", 0.8333, 1.0, 0.434], ["Ga", 0.6667, 0.1667, 0.434], ["Ga", 0.8333, 0.5, 0.434], ["Ga", 0.0, 0.8333, 0.434], ["Ga", 1.0, 0.3333, 0.434], ["N", 0.0, 0.5, 0.4203], ["N", 0.1667, 0.8333, 0.4203], ["N", 0.0, 0.0, 0.4203], ["N", 0.1667, 0.3333, 0.4203], ["N", 0.3333, 0.6667, 0.4203], ["N", 0.3333, 0.1667, 0.4203], ["N", 0.5, 0.5, 0.4203], ["N", 0.6667, 0.8333, 0.4203], ["N", 0.5, 0.0, 0.4203], ["N", 0.6667, 0.3333, 0.4203], ["N", 0.8333, 0.6667, 0.4203], ["N", 0.8333, 0.1667, 0.4203], ["Ga", 0.0, 0.5, 0.3784], ["Ga", 0.1667, 0.8333, 0.3784], ["Ga", 0.0, 0.0, 0.3784], ["Ga", 0.1667, 0.3333, 0.3784], ["Ga", 0.3333, 0.6667, 0.3784], ["Ga", 0.3333, 0.1667, 0.3784], ["Ga", 0.5, 0.5, 0.3784], ["Ga", 0.6667, 0.8333, 0.3784], ["Ga", 0.5, 0.0, 0.3784], ["Ga", 0.6667, 0.3333, 0.3784], ["Ga", 0.8333, 0.6667, 0.3784], ["Ga", 0.8333, 0.1667, 0.3784], ["N", 0.1667, 0.6667, 0.3647], ["N", 0.3333, 1.0, 0.3647], ["N", 0.1667, 0.1667, 0.3647], ["N", 0.3333, 0.5, 0.3647], ["N", 0.5, 0.8333, 0.3647], ["N", 0.5, 0.3333, 0.3647], ["N", 0.6667, 0.6667, 0.3647], ["N", 0.8333, 1.0, 0.3647], ["N", 0.6667, 0.1667, 0.3647], ["N", 0.8333, 0.5, 0.3647], ["N", 0.0, 0.8333, 0.3647], ["N", 1.0, 0.3333, 0.3647], ["H", 0.3333, 1.0, 0.3428], ["H", 0.1667, 0.1667, 0.3428], ["H", 0.3333, 0.5, 0.3428], ["H", 0.5, 0.8333, 0.3428], ["H", 0.6667, 0.6667, 0.3428], ["H", 0.6667, 0.1667, 0.3428], ["H", 0.8333, 0.5, 0.3428], ["H", 0.0, 0.8333, 0.3428], ["H", 1.0, 0.3333, 0.3428], ["Ga", 0.002, 0.5018, 0.9998], ["Ga", 0.1644, 0.8309, 0.9992], ["Ga", 0.9984, 0.9972, 0.0021], ["Ga", 0.1691, 0.3359, 0.0005], ["Ga", 0.3337, 0.668, 0.0005], ["Ga", 0.3286, 0.163, 0.9992], ["Ga", 0.4999, 0.4973, 0.0006], ["Ga", 0.6638, 0.8321, 0.0009], ["Ga", 0.4977, 0.9998, 0.9986], ["Ga", 0.6622, 0.3273, 0.9991], ["Ga", 0.8324, 0.662, 0.9998], ["Ga", 0.8368, 0.1656, 0.9982], ["N", 0.1665, 0.6677, 0.0144], ["N", 0.3301, 0.9971, 0.0134], ["N", 0.1658, 0.168, 0.014], ["N", 0.3368, 0.5018, 0.0143], ["N", 0.4991, 0.8356, 0.0138], ["N", 0.4963, 0.3277, 0.0139], ["N", 0.6679, 0.6667, 0.0135], ["N", 0.8312, 0.9988, 0.0137], ["N", 0.669, 0.1642, 0.0124], ["N", 0.8304, 0.4937, 0.0134], ["N", 0.9969, 0.8281, 0.0143], ["N", 0.9993, 0.3332, 0.0132], ["Ga", 0.1667, 0.6672, 0.0555], ["Ga", 0.3328, 0.9994, 0.055], ["Ga", 0.1675, 0.1674, 0.0555], ["Ga", 0.334, 0.5004, 0.0556], ["Ga", 0.4995, 0.834, 0.0554], ["Ga", 0.4994, 0.3321, 0.0553], ["Ga", 0.6673, 0.6668, 0.0554], ["Ga", 0.833, 0.0003, 0.0555], ["Ga", 0.6673, 0.1664, 0.0546], ["Ga", 0.8329, 0.4988, 0.0551], ["Ga", 0.9998, 0.832, 0.0556], ["Ga", 0.9996, 0.3333, 0.0551], ["N", 0.0, 0.5, 0.0693], ["N", 0.1667, 0.8333, 0.0693], ["N", 0.0, 0.0, 0.0693], ["N", 0.1667, 0.3333, 0.0693], ["N", 0.3333, 0.6667, 0.0693], ["N", 0.3333, 0.1667, 0.0693], ["N", 0.5, 0.5, 0.0693], ["N", 0.6667, 0.8333, 0.0693], ["N", 0.5, 0.0, 0.0693], ["N", 0.6667, 0.3333, 0.0693], ["N", 0.8333, 0.6667, 0.0693], ["N", 0.8333, 0.1667, 0.0693], ["Ga", 0.0, 0.5, 0.1112], ["Ga", 0.1667, 0.8333, 0.1112], ["Ga", 0.0, 0.0, 0.1112], ["Ga", 0.1667, 0.3333, 0.1112], ["Ga", 0.3333, 0.6667, 0.1112], ["Ga", 0.3333, 0.1667, 0.1112], ["Ga", 0.5, 0.5, 0.1112], ["Ga", 0.6667, 0.8333, 0.1112], ["Ga", 0.5, 0.0, 0.1112], ["Ga", 0.6667, 0.3333, 0.1112], ["Ga", 0.8333, 0.6667, 0.1112], ["Ga", 0.8333, 0.1667, 0.1112], ["N", 0.1667, 0.6667, 0.1249], ["N", 0.3333, 1.0, 0.1249], ["N", 0.1667, 0.1667, 0.1249], ["N", 0.3333, 0.5, 0.1249], ["N", 0.5, 0.8333, 0.1249], ["N", 0.5, 0.3333, 0.1249], ["N", 0.6667, 0.6667, 0.1249], ["N", 0.8333, 1.0, 0.1249], ["N", 0.6667, 0.1667, 0.1249], ["N", 0.8333, 0.5, 0.1249], ["N", 0.0, 0.8333, 0.1249], ["N", 1.0, 0.3333, 0.1249], ["Ga", 0.1667, 0.6667, 0.1669], ["Ga", 0.3333, 1.0, 0.1669], ["Ga", 0.1667, 0.1667, 0.1669], ["Ga", 0.3333, 0.5, 0.1669], ["Ga", 0.5, 0.8333, 0.1669], ["Ga", 0.5, 0.3333, 0.1669], ["Ga", 0.6667, 0.6667, 0.1669], ["Ga", 0.8333, 1.0, 0.1669], ["Ga", 0.6667, 0.1667, 0.1669], ["Ga", 0.8333, 0.5, 0.1669], ["Ga", 0.0, 0.8333, 0.1669], ["Ga", 1.0, 0.3333, 0.1669], ["N", 0.0, 0.5, 0.1806], ["N", 0.1667, 0.8333, 0.1806], ["N", 0.0, 0.0, 0.1806], ["N", 0.1667, 0.3333, 0.1806], ["N", 0.3333, 0.6667, 0.1806], ["N", 0.3333, 0.1667, 0.1806], ["N", 0.5, 0.5, 0.1806], ["N", 0.6667, 0.8333, 0.1806], ["N", 0.5, 0.0, 0.1806], ["N", 0.6667, 0.3333, 0.1806], ["N", 0.8333, 0.6667, 0.1806], ["N", 0.8333, 0.1667, 0.1806], ["Ga", 0.0, 0.5, 0.2225], ["Ga", 0.1667, 0.8333, 0.2225], ["Ga", 0.0, 0.0, 0.2225], ["Ga", 0.1667, 0.3333, 0.2225], ["Ga", 0.3333, 0.6667, 0.2225], ["Ga", 0.3333, 0.1667, 0.2225], ["Ga", 0.5, 0.5, 0.2225], ["Ga", 0.6667, 0.8333, 0.2225], ["Ga", 0.5, 0.0, 0.2225], ["Ga", 0.6667, 0.3333, 0.2225], ["Ga", 0.8333, 0.6667, 0.2225], ["Ga", 0.8333, 0.1667, 0.2225], ["N", 0.1667, 0.6667, 0.2362], ["N", 0.3333, 1.0, 0.2362], ["N", 0.1667, 0.1667, 0.2362], ["N", 0.3333, 0.5, 0.2362], ["N", 0.5, 0.8333, 0.2362], ["N", 0.5, 0.3333, 0.2362], ["N", 0.6667, 0.6667, 0.2362], ["N", 0.8333, 1.0, 0.2362], ["N", 0.6667, 0.1667, 0.2362], ["N", 0.8333, 0.5, 0.2362], ["N", 0.0, 0.8333, 0.2362], ["N", 1.0, 0.3333, 0.2362], ["H", 0.3333, 1.0, 0.258], ["H", 0.1667, 0.1667, 0.258], ["H", 0.3333, 0.5, 0.258], ["H", 0.5, 0.8333, 0.258], ["H", 0.6667, 0.6667, 0.258], ["H", 0.6667, 0.1667, 0.258], ["H", 0.8333, 0.5, 0.258], ["H", 0.0, 0.8333, 0.258], ["H", 1.0, 0.3333, 0.258], ["O", 0.2824, 0.4571, 0.8542], ["Ta", 0.1295, 0.9983, 0.9344], ["O", 0.2972, 0.0341, 0.9137], ["O", 0.0788, 0.756, 0.7934], ["O", 0.6104, 0.493, 0.8279], ["Ta", 0.4178, 0.8013, 0.8117], ["O", 0.9376, 0.785, 0.6954], ["O", 0.3109, 0.1368, 0.9597], ["Ti", 0.4872, 0.9507, 0.8752], ["O", 0.2499, 0.6636, 0.7981], ["O", 0.5246, 0.5041, 0.7675], ["O", 0.135, 0.7914, 0.7355], ["Ti", 0.2341, 0.7204, 0.7105], ["O", 0.5353, 0.7702, 0.6985], ["Ta", 0.0419, 0.5622, 0.7908], ["O", 0.9834, 0.5388, 0.7539], ["O", 0.3545, 0.936, 0.8029], ["Ta", 0.6506, 0.4792, 0.9362], ["Ta", 0.9347, 0.1659, 0.9226], ["O", 0.2579, 0.5801, 0.687], ["O", 0.1688, 0.8666, 0.6418], ["O", 0.3305, 0.6875, 0.6378], ["O", 0.8291, 0.4935, 0.9157], ["Ta", 0.0854, 0.4729, 0.6654], ["O", 0.5063, 0.8157, 0.8999], ["O", 0.7031, 0.3461, 0.638], ["Ta", 0.7138, 0.3505, 0.8258], ["O", 0.6426, 0.831, 0.9616], ["O", 0.5615, 0.1491, 0.6838], ["O", 0.7739, 0.4811, 0.717], ["O", 0.0363, 0.4366, 0.8569], ["Ta", 0.4692, 0.6852, 0.6605], ["O", 0.5581, 0.0233, 0.7305], ["Ta", 0.4699, 0.1424, 0.9332], ["O", 0.5325, 0.4943, 0.9624], ["O", 0.0811, 0.1238, 0.9149], ["Ti", 0.3547, 0.0653, 0.8281], ["O", 0.7606, 0.2121, 0.8186], ["O", 0.3075, 0.086, 0.6948], ["O", 0.8648, 0.1639, 0.9586], ["Ta", 0.6469, 0.806, 0.9234], ["O", 0.7802, 0.1358, 0.6378], ["Ta", 0.3454, 0.0131, 0.6592], ["O", 0.1342, 0.8239, 0.9597], ["Ti", 0.1179, 0.3567, 0.832], ["O", 0.0469, 0.6059, 0.6947], ["O", 0.5658, 0.6403, 0.8705], ["O", 0.4839, 0.6571, 0.8155], ["Ta", 0.8311, 0.8495, 0.7711], ["O", 0.5858, 0.9701, 0.8401], ["O", 0.036, 0.5367, 0.9606], ["O", 0.0425, 0.3668, 0.9163], ["O", 0.1323, 0.3676, 0.6416], ["O", 0.7769, 0.7409, 0.8035], ["O", 0.3524, 0.9861, 0.8613], ["Ta", 0.6616, 0.4614, 0.7505], ["O", 0.2771, 0.3509, 0.8073], ["O", 0.0606, 0.402, 0.7998], ["Ta", 0.5389, 0.8486, 0.736], ["O", 0.3234, 0.5464, 0.9115], ["O", 0.7142, 0.8515, 0.7425], ["O", 0.526, 0.3269, 0.9138], ["O", 0.8325, 0.6211, 0.9605], ["O", 0.4764, 0.5351, 0.6436], ["Ta", 0.796, 0.0567, 0.828], ["Ta", 0.9287, 0.4146, 0.8895], ["O", 0.8581, 0.6895, 0.8617], ["O", 0.3227, 0.6639, 0.9617], ["O", 0.8368, 0.2095, 0.8929], ["O", 0.801, 0.9663, 0.9119], ["O", 0.6872, 0.3713, 0.7793], ["O", 0.7642, 0.3746, 0.8637], ["O", 0.8241, 0.0006, 0.7924], ["Ta", 0.7303, 0.2331, 0.6621], ["O", 0.2023, 0.0482, 0.8077], ["Ta", 0.1768, 0.9289, 0.7766], ["O", 0.5321, 0.856, 0.7789], ["Ta", 0.388, 0.616, 0.8758], ["O", 0.8132, 0.671, 0.7513], ["O", 0.335, 0.871, 0.6897], ["Ta", 0.9461, 0.6582, 0.7216], ["O", 0.011, 0.8244, 0.9158], ["O", 0.5101, 0.2279, 0.8235], ["O", 0.3594, 0.7501, 0.8541], ["O", 0.024, 0.5439, 0.6373], ["Ta", 0.4604, 0.4852, 0.8057], ["Ta", 0.7262, 0.7008, 0.8447], ["O", 0.6196, 0.8184, 0.6401], ["O", 0.4843, 0.0088, 0.6372], ["Ta", 0.4485, 0.1174, 0.7207], ["O", 0.7757, 0.8969, 0.8475], ["O", 0.5172, 0.303, 0.7299], ["O", 0.0096, 0.9916, 0.9638], ["O", 0.8863, 0.5114, 0.8139], ["O", 0.9045, 0.3334, 0.6809], ["O", 0.1795, 0.3697, 0.962], ["O", 0.0834, 0.6048, 0.9064], ["O", 0.9844, 0.9738, 0.641], ["O", 0.3356, 0.0415, 0.753], ["O", 0.6323, 0.3135, 0.9596], ["Ti", 0.1959, 0.5145, 0.9422], ["Ti", 0.9809, 0.8266, 0.6568], ["O", 0.6769, 0.6562, 0.919], ["O", 0.9823, 0.176, 0.8391], ["O", 0.8526, 0.6829, 0.6382], ["O", 0.4913, 0.0277, 0.96], ["O", 0.5506, 0.0839, 0.902], ["Ta", 0.9982, 0.6624, 0.9349], ["O", 0.3461, 0.7204, 0.7392], ["O", 0.0222, 0.9437, 0.7618], ["O", 0.3399, 0.1551, 0.6391]]}, "structure_after_r2scan": {"lattice_angstrom": [[9.567, 5.524, 0.0], [-9.567, 5.524, 0.0], [0.0, 0.0, 46.696]], "sites_fractional": [["Ga", 0.9962, 0.4994, 0.5994], ["Ga", 0.1635, 0.8336, 0.5992], ["Ga", 0.996, 0.9993, 0.6021], ["Ga", 0.1639, 0.3351, 0.6014], ["Ga", 0.33, 0.667, 0.5997], ["Ga", 0.3307, 0.1672, 0.5999], ["Ga", 0.4971, 0.5019, 0.6026], ["Ga", 0.6607, 0.833, 0.6012], ["Ga", 0.4982, 0.0004, 0.5985], ["Ga", 0.6677, 0.3354, 0.6018], ["Ga", 0.8299, 0.6649, 0.5994], ["Ga", 0.8292, 0.1663, 0.6001], ["N", 0.1637, 0.6678, 0.5868], ["N", 0.3294, 0.9995, 0.586], ["N", 0.1625, 0.1672, 0.5881], ["N", 0.3316, 0.4995, 0.5871], ["N", 0.4963, 0.8334, 0.5861], ["N", 0.4999, 0.3363, 0.5887], ["N", 0.6632, 0.6667, 0.5876], ["N", 0.8295, 0.9986, 0.588], ["N", 0.6638, 0.1683, 0.5866], ["N", 0.8311, 0.4999, 0.5863], ["N", 0.9981, 0.8344, 0.5867], ["N", 0.9971, 0.3322, 0.5867], ["Ga", 0.1666, 0.6671, 0.5449], ["Ga", 0.3328, 0.9998, 0.5446], ["Ga", 0.1656, 0.1668, 0.5458], ["Ga", 0.3334, 0.4996, 0.5455], ["Ga", 0.4997, 0.8332, 0.5448], ["Ga", 0.5008, 0.3346, 0.546], ["Ga", 0.6657, 0.6665, 0.5456], ["Ga", 0.8329, 0.9995, 0.5457], ["Ga", 0.6666, 0.1675, 0.5451], ["Ga", 0.8329, 0.4998, 0.5449], ["Ga", 0.9999, 0.8338, 0.5451], ["Ga", 0.9999, 0.333, 0.5452], ["N", 0.0, 0.5, 0.5315], ["N", 0.1667, 0.8333, 0.5315], ["N", 0.0, 0.0, 0.5315], ["N", 0.1667, 0.3333, 0.5315], ["N", 0.3333, 0.6667, 0.5315], ["N", 0.3333, 0.1667, 0.5315], ["N", 0.5, 0.5, 0.5315], ["N", 0.6667, 0.8333, 0.5315], ["N", 0.5, 0.0, 0.5315], ["N", 0.6667, 0.3333, 0.5315], ["N", 0.8333, 0.6667, 0.5315], ["N", 0.8333, 0.1667, 0.5315], ["Ga", 0.0, 0.5, 0.4896], ["Ga", 0.1667, 0.8333, 0.4896], ["Ga", 0.0, 0.0, 0.4896], ["Ga", 0.1667, 0.3333, 0.4896], ["Ga", 0.3333, 0.6667, 0.4896], ["Ga", 0.3333, 0.1667, 0.4896], ["Ga", 0.5, 0.5, 0.4896], ["Ga", 0.6667, 0.8333, 0.4896], ["Ga", 0.5, 0.0, 0.4896], ["Ga", 0.6667, 0.3333, 0.4896], ["Ga", 0.8333, 0.6667, 0.4896], ["Ga", 0.8333, 0.1667, 0.4896], ["N", 0.1667, 0.6667, 0.4759], ["N", 0.3333, 1.0, 0.4759], ["N", 0.1667, 0.1667, 0.4759], ["N", 0.3333, 0.5, 0.4759], ["N", 0.5, 0.8333, 0.4759], ["N", 0.5, 0.3333, 0.4759], ["N", 0.6667, 0.6667, 0.4759], ["N", 0.8333, 1.0, 0.4759], ["N", 0.6667, 0.1667, 0.4759], ["N", 0.8333, 0.5, 0.4759], ["N", 0.0, 0.8333, 0.4759], ["N", 1.0, 0.3333, 0.4759], ["Ga", 0.1667, 0.6667, 0.434], ["Ga", 0.3333, 1.0, 0.434], ["Ga", 0.1667, 0.1667, 0.434], ["Ga", 0.3333, 0.5, 0.434], ["Ga", 0.5, 0.8333, 0.434], ["Ga", 0.5, 0.3333, 0.434], ["Ga", 0.6667, 0.6667, 0.434], ["Ga", 0.8333, 1.0, 0.434], ["Ga", 0.6667, 0.1667, 0.434], ["Ga", 0.8333, 0.5, 0.434], ["Ga", 0.0, 0.8333, 0.434], ["Ga", 1.0, 0.3333, 0.434], ["N", 0.0, 0.5, 0.4203], ["N", 0.1667, 0.8333, 0.4203], ["N", 0.0, 0.0, 0.4203], ["N", 0.1667, 0.3333, 0.4203], ["N", 0.3333, 0.6667, 0.4203], ["N", 0.3333, 0.1667, 0.4203], ["N", 0.5, 0.5, 0.4203], ["N", 0.6667, 0.8333, 0.4203], ["N", 0.5, 0.0, 0.4203], ["N", 0.6667, 0.3333, 0.4203], ["N", 0.8333, 0.6667, 0.4203], ["N", 0.8333, 0.1667, 0.4203], ["Ga", 0.0, 0.5, 0.3784], ["Ga", 0.1667, 0.8333, 0.3784], ["Ga", 0.0, 0.0, 0.3784], ["Ga", 0.1667, 0.3333, 0.3784], ["Ga", 0.3333, 0.6667, 0.3784], ["Ga", 0.3333, 0.1667, 0.3784], ["Ga", 0.5, 0.5, 0.3784], ["Ga", 0.6667, 0.8333, 0.3784], ["Ga", 0.5, 0.0, 0.3784], ["Ga", 0.6667, 0.3333, 0.3784], ["Ga", 0.8333, 0.6667, 0.3784], ["Ga", 0.8333, 0.1667, 0.3784], ["N", 0.1667, 0.6667, 0.3647], ["N", 0.3333, 1.0, 0.3647], ["N", 0.1667, 0.1667, 0.3647], ["N", 0.3333, 0.5, 0.3647], ["N", 0.5, 0.8333, 0.3647], ["N", 0.5, 0.3333, 0.3647], ["N", 0.6667, 0.6667, 0.3647], ["N", 0.8333, 1.0, 0.3647], ["N", 0.6667, 0.1667, 0.3647], ["N", 0.8333, 0.5, 0.3647], ["N", 0.0, 0.8333, 0.3647], ["N", 1.0, 0.3333, 0.3647], ["H", 0.3333, 1.0, 0.3428], ["H", 0.1667, 0.1667, 0.3428], ["H", 0.3333, 0.5, 0.3428], ["H", 0.5, 0.8333, 0.3428], ["H", 0.6667, 0.6667, 0.3428], ["H", 0.6667, 0.1667, 0.3428], ["H", 0.8333, 0.5, 0.3428], ["H", 0.0, 0.8333, 0.3428], ["H", 1.0, 0.3333, 0.3428], ["Ga", 0.0045, 0.5014, 0.0003], ["Ga", 0.1676, 0.8326, 0.0008], ["Ga", 0.0008, 0.0004, 0.0009], ["Ga", 0.1667, 0.3341, 0.9987], ["Ga", 0.3348, 0.6666, 0.0007], ["Ga", 0.3316, 0.1645, 0.9999], ["Ga", 0.5024, 0.4983, 0.0004], ["Ga", 0.6665, 0.8333, 0.0013], ["Ga", 0.5003, 0.0013, 0.0001], ["Ga", 0.6662, 0.3295, 0.0001], ["Ga", 0.8352, 0.663, 0.0007], ["Ga", 0.8374, 0.1669, 0.0007], ["N", 0.1694, 0.6682, 0.0146], ["N", 0.3325, 0.999, 0.0141], ["N", 0.168, 0.1694, 0.0136], ["N", 0.3357, 0.4984, 0.0133], ["N", 0.5002, 0.8346, 0.0137], ["N", 0.4994, 0.3298, 0.0139], ["N", 0.6696, 0.6669, 0.0136], ["N", 0.8337, 0.9986, 0.0142], ["N", 0.67, 0.1658, 0.0136], ["N", 0.834, 0.4957, 0.0139], ["N", 0.9992, 0.8318, 0.0139], ["N", 0.0029, 0.3352, 0.014], ["Ga", 0.167, 0.667, 0.0558], ["Ga", 0.3332, 1.0, 0.0556], ["Ga", 0.1674, 0.1679, 0.0553], ["Ga", 0.3333, 0.4992, 0.0552], ["Ga", 0.4996, 0.8338, 0.0555], ["Ga", 0.4997, 0.3326, 0.0554], ["Ga", 0.6673, 0.6667, 0.0555], ["Ga", 0.8336, 1.0, 0.0557], ["Ga", 0.6673, 0.1667, 0.0554], ["Ga", 0.8335, 0.499, 0.0555], ["Ga", 0.9998, 0.8331, 0.0556], ["Ga", 0.0008, 0.3339, 0.0555], ["N", 0.0, 0.5, 0.0693], ["N", 0.1667, 0.8333, 0.0693], ["N", 0.0, 0.0, 0.0693], ["N", 0.1667, 0.3333, 0.0693], ["N", 0.3333, 0.6667, 0.0693], ["N", 0.3333, 0.1667, 0.0693], ["N", 0.5, 0.5, 0.0693], ["N", 0.6667, 0.8333, 0.0693], ["N", 0.5, 0.0, 0.0693], ["N", 0.6667, 0.3333, 0.0693], ["N", 0.8333, 0.6667, 0.0693], ["N", 0.8333, 0.1667, 0.0693], ["Ga", 0.0, 0.5, 0.1112], ["Ga", 0.1667, 0.8333, 0.1112], ["Ga", 0.0, 0.0, 0.1112], ["Ga", 0.1667, 0.3333, 0.1112], ["Ga", 0.3333, 0.6667, 0.1112], ["Ga", 0.3333, 0.1667, 0.1112], ["Ga", 0.5, 0.5, 0.1112], ["Ga", 0.6667, 0.8333, 0.1112], ["Ga", 0.5, 0.0, 0.1112], ["Ga", 0.6667, 0.3333, 0.1112], ["Ga", 0.8333, 0.6667, 0.1112], ["Ga", 0.8333, 0.1667, 0.1112], ["N", 0.1667, 0.6667, 0.1249], ["N", 0.3333, 1.0, 0.1249], ["N", 0.1667, 0.1667, 0.1249], ["N", 0.3333, 0.5, 0.1249], ["N", 0.5, 0.8333, 0.1249], ["N", 0.5, 0.3333, 0.1249], ["N", 0.6667, 0.6667, 0.1249], ["N", 0.8333, 1.0, 0.1249], ["N", 0.6667, 0.1667, 0.1249], ["N", 0.8333, 0.5, 0.1249], ["N", 0.0, 0.8333, 0.1249], ["N", 1.0, 0.3333, 0.1249], ["Ga", 0.1667, 0.6667, 0.1669], ["Ga", 0.3333, 1.0, 0.1669], ["Ga", 0.1667, 0.1667, 0.1669], ["Ga", 0.3333, 0.5, 0.1669], ["Ga", 0.5, 0.8333, 0.1669], ["Ga", 0.5, 0.3333, 0.1669], ["Ga", 0.6667, 0.6667, 0.1669], ["Ga", 0.8333, 1.0, 0.1669], ["Ga", 0.6667, 0.1667, 0.1669], ["Ga", 0.8333, 0.5, 0.1669], ["Ga", 0.0, 0.8333, 0.1669], ["Ga", 1.0, 0.3333, 0.1669], ["N", 0.0, 0.5, 0.1806], ["N", 0.1667, 0.8333, 0.1806], ["N", 0.0, 0.0, 0.1806], ["N", 0.1667, 0.3333, 0.1806], ["N", 0.3333, 0.6667, 0.1806], ["N", 0.3333, 0.1667, 0.1806], ["N", 0.5, 0.5, 0.1806], ["N", 0.6667, 0.8333, 0.1806], ["N", 0.5, 0.0, 0.1806], ["N", 0.6667, 0.3333, 0.1806], ["N", 0.8333, 0.6667, 0.1806], ["N", 0.8333, 0.1667, 0.1806], ["Ga", 0.0, 0.5, 0.2225], ["Ga", 0.1667, 0.8333, 0.2225], ["Ga", 0.0, 0.0, 0.2225], ["Ga", 0.1667, 0.3333, 0.2225], ["Ga", 0.3333, 0.6667, 0.2225], ["Ga", 0.3333, 0.1667, 0.2225], ["Ga", 0.5, 0.5, 0.2225], ["Ga", 0.6667, 0.8333, 0.2225], ["Ga", 0.5, 0.0, 0.2225], ["Ga", 0.6667, 0.3333, 0.2225], ["Ga", 0.8333, 0.6667, 0.2225], ["Ga", 0.8333, 0.1667, 0.2225], ["N", 0.1667, 0.6667, 0.2362], ["N", 0.3333, 1.0, 0.2362], ["N", 0.1667, 0.1667, 0.2362], ["N", 0.3333, 0.5, 0.2362], ["N", 0.5, 0.8333, 0.2362], ["N", 0.5, 0.3333, 0.2362], ["N", 0.6667, 0.6667, 0.2362], ["N", 0.8333, 1.0, 0.2362], ["N", 0.6667, 0.1667, 0.2362], ["N", 0.8333, 0.5, 0.2362], ["N", 0.0, 0.8333, 0.2362], ["N", 1.0, 0.3333, 0.2362], ["H", 0.3333, 1.0, 0.258], ["H", 0.1667, 0.1667, 0.258], ["H", 0.3333, 0.5, 0.258], ["H", 0.5, 0.8333, 0.258], ["H", 0.6667, 0.6667, 0.258], ["H", 0.6667, 0.1667, 0.258], ["H", 0.8333, 0.5, 0.258], ["H", 0.0, 0.8333, 0.258], ["H", 1.0, 0.3333, 0.258], ["O", 0.2946, 0.4393, 0.8536], ["Ta", 0.1472, 0.0086, 0.9338], ["O", 0.3119, 0.0336, 0.9145], ["O", 0.1293, 0.728, 0.7912], ["O", 0.6556, 0.4698, 0.8291], ["Ta", 0.4437, 0.7372, 0.8056], ["O", 0.966, 0.7775, 0.6948], ["O", 0.3206, 0.143, 0.9602], ["Ti", 0.5285, 0.9594, 0.8794], ["O", 0.2799, 0.6147, 0.7899], ["O", 0.5573, 0.4931, 0.757], ["O", 0.1598, 0.7664, 0.7346], ["Ti", 0.2726, 0.717, 0.7102], ["O", 0.571, 0.7321, 0.6972], ["Ta", 0.0679, 0.5302, 0.7872], ["O", 0.0026, 0.5023, 0.7507], ["O", 0.4214, 0.9, 0.8032], ["Ta", 0.6596, 0.4831, 0.9366], ["Ta", 0.9758, 0.1847, 0.9306], ["O", 0.297, 0.5732, 0.6879], ["O", 0.1598, 0.8477, 0.6419], ["O", 0.3173, 0.6549, 0.6392], ["O", 0.8412, 0.4991, 0.9161], ["Ta", 0.1246, 0.4729, 0.6639], ["O", 0.5422, 0.8102, 0.8984], ["O", 0.7025, 0.3491, 0.6405], ["Ta", 0.7438, 0.336, 0.8254], ["O", 0.6535, 0.8334, 0.9619], ["O", 0.6425, 0.1565, 0.687], ["O", 0.8058, 0.4658, 0.7092], ["O", 0.0473, 0.4397, 0.8597], ["Ta", 0.4772, 0.6646, 0.6608], ["O", 0.6073, 0.9915, 0.7292], ["Ta", 0.4822, 0.1477, 0.9347], ["O", 0.5397, 0.4989, 0.962], ["O", 0.1166, 0.1378, 0.9143], ["Ti", 0.4003, 0.0243, 0.8258], ["O", 0.7937, 0.1993, 0.8141], ["O", 0.365, 0.0959, 0.6931], ["O", 0.8697, 0.1711, 0.9623], ["Ta", 0.6847, 0.8235, 0.9241], ["O", 0.8092, 0.1663, 0.6391], ["Ta", 0.3363, 0.9993, 0.6578], ["O", 0.1418, 0.8256, 0.9613], ["Ti", 0.1139, 0.3484, 0.8404], ["O", 0.0935, 0.6129, 0.6909], ["O", 0.5851, 0.6017, 0.8704], ["O", 0.5144, 0.6027, 0.813], ["Ta", 0.8663, 0.8483, 0.7721], ["O", 0.6669, 0.0254, 0.854], ["O", 0.0397, 0.5324, 0.9613], ["O", 0.0785, 0.3669, 0.9113], ["O", 0.1597, 0.3579, 0.6404], ["O", 0.7999, 0.7158, 0.8007], ["O", 0.3794, 0.9553, 0.8611], ["Ta", 0.6929, 0.4465, 0.746], ["O", 0.3531, 0.3127, 0.8039], ["O", 0.0864, 0.3781, 0.8037], ["Ta", 0.5845, 0.8176, 0.7343], ["O", 0.3398, 0.5551, 0.9099], ["O", 0.7698, 0.8392, 0.7387], ["O", 0.5359, 0.3313, 0.9144], ["O", 0.8432, 0.6248, 0.9615], ["O", 0.4891, 0.523, 0.6426], ["Ta", 0.8216, 0.0494, 0.8295], ["Ta", 0.9327, 0.409, 0.8942], ["O", 0.8848, 0.693, 0.8608], ["O", 0.3245, 0.6466, 0.9619], ["O", 0.8425, 0.2256, 0.9073], ["O", 0.841, 0.9902, 0.9157], ["O", 0.692, 0.3757, 0.781], ["O", 0.7872, 0.3568, 0.8638], ["O", 0.8719, 0.9966, 0.793], ["Ta", 0.7892, 0.2802, 0.6647], ["O", 0.2514, 0.0089, 0.8051], ["Ta", 0.2091, 0.8981, 0.7722], ["O", 0.5851, 0.808, 0.7766], ["Ta", 0.4181, 0.5999, 0.8742], ["O", 0.8527, 0.6461, 0.7488], ["O", 0.3747, 0.8773, 0.6909], ["Ta", 0.9713, 0.64, 0.7179], ["O", 0.0246, 0.8283, 0.9165], ["O", 0.5469, 0.1959, 0.8235], ["O", 0.4223, 0.7365, 0.8476], ["O", 0.0047, 0.498, 0.6386], ["Ta", 0.5218, 0.4479, 0.7985], ["Ta", 0.7416, 0.675, 0.8425], ["O", 0.6115, 0.8109, 0.6393], ["O", 0.4768, 0.9966, 0.6378], ["Ta", 0.4964, 0.0821, 0.7176], ["O", 0.7603, 0.861, 0.8415], ["O", 0.5702, 0.2609, 0.7315], ["O", 0.0207, 0.0169, 0.9621], ["O", 0.9161, 0.4892, 0.8107], ["O", 0.9668, 0.3376, 0.6841], ["O", 0.1511, 0.3457, 0.9589], ["O", 0.0996, 0.6008, 0.9109], ["O", 0.9847, 0.9685, 0.6411], ["O", 0.3749, 0.0004, 0.7499], ["O", 0.6444, 0.3209, 0.9603], ["Ti", 0.198, 0.5179, 0.9391], ["Ti", 0.9774, 0.8177, 0.6562], ["O", 0.7054, 0.6684, 0.9197], ["O", 0.9903, 0.157, 0.8476], ["O", 0.8486, 0.6718, 0.6385], ["O", 0.4971, 0.0314, 0.9618], ["O", 0.568, 0.0872, 0.9062], ["Ta", 0.0088, 0.6698, 0.9367], ["O", 0.3852, 0.7107, 0.7375], ["O", 0.0563, 0.9222, 0.7623], ["O", 0.3262, 0.139, 0.6385]]}, "definitions": "The barrier for holes is the channel's valence edge less the insulator's, and that for electrons is the insulator's conduction edge less the channel's. By our own rule, the glass's valence edge passes over one filled level for every 20 anions, which in oxides usually puts it 0.2 to 0.7 eV under the highest, and with nitrogen can put it further. Its conduction edge passes over up to as many empty levels that are spread over fewer than ten atoms.", "run_times": ["r²SCAN and HSE06 on the channel's crystal (4 atoms): 11 s on 16 vCPUs (Intel Xeon).", "melt, quench and vibrations of the glass with PET-MAD, 6 runs (102 atoms): 1,696 to 1,771 s each on 4 vCPUs (AMD EPYC).", "r²SCAN relaxation of the glass in the DFT code, 6 runs (102 atoms): 335 to 1,285 s each on 16 vCPUs (AMD EPYC, Intel Xeon).", "levels of the glass in the DFT code, once with HSE06 and twice with dielectric-dependent PBE0, 6 runs (102 atoms): 290 to 463 s each on 16 vCPUs (AMD EPYC, Intel Xeon).", "melt and quench of the insulator on the channel with PET-MAD, 10 runs (279 atoms): 1,245 to 2,553 s each on 16 vCPUs (AMD EPYC).", "r²SCAN relaxation of the stack in the DFT code, 10 runs (369 atoms): 307 to 922 s each on 16 vCPUs (AMD EPYC, Intel Xeon)."]}